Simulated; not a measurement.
{"formula": "ThRu2SiC", "space_group": "Cmcm", "property": "orbital make-up of the electronic states", "method": {"name": "r²SCAN, with Löwdin's projections of the states", "program": "our DFT code", "known_error": "In our tests on 61 crystals, our DFT code and VASP agreed within 0.05 eV on a centre and 1 point on a share nine times in ten, but another choice of orbitals often changes a share by 10 to 60% of itself, and typically moves a centre by 0.1 eV, or by 0.3 for an early metal's d and 0.7 for a metal's p."}, "notes": ["Our DFT code projects the states on free atoms' orbitals, made orthogonal by Löwdin's method, and our own script averages over energy, so counts and shares are approximate.", "A shell's centre is the mean energy of the middle 80% of its filled states, over all its element's atoms, and its marks are the means around their 10% and 90% points. Its count includes its share of the bonds, so a formally empty shell has one too.", "Energies are from the Fermi level, and states are counted down to −12 eV, or −17 for Th 6d, Si 3p and C 2p. A shell may have gaps between its marks, so its centre is a mean and needn't be a level. Weight in a distant band can pull a mark far out, and the centre too.", "Densities of states are of both spins, and are converged to about 5%, except beside narrow peaks and in dips. Those at the Fermi level are averaged over about 0.1 eV, so beside a steep edge they take in its tail.", "The rest of the states lies in shells that aren't named, such as most elements' outer s, or in no orbital, as between the atoms. Most metals' empty p shells aren't projected on, so their neighbours' counts and shares take in part of that weight.", "The d shell of Th is wide enough to take in part of the neighbours' states, so its weight in the filled states and at the Fermi level can be too high.", "The f shell of Th is empty in the free atom, so its count is mixed in from other states, and its weight in the filled states and at the Fermi level depends much on the projection.", "These states are calculated without spin–orbit coupling, which would split Th 5f and Th 6d."], "values": {"filled_shells": {"Th 6d": {"electrons_per_atom": 2.6, "centre_eV": null, "lower_mark_eV": null, "upper_mark_eV": -0.6}, "Th 5f": {"electrons_per_atom": 0.6, "centre_eV": -2.3, "lower_mark_eV": -6.4, "upper_mark_eV": -0.4}, "Ru 4d": {"electrons_per_atom": 7.2, "centre_eV": -3.01, "lower_mark_eV": -5.8, "upper_mark_eV": -0.8}, "Si 3p": {"electrons_per_atom": 2.7, "centre_eV": -3.66, "lower_mark_eV": -5.5, "upper_mark_eV": -1.2}, "C 2p": {"electrons_per_atom": 2.9, "centre_eV": -4.46, "lower_mark_eV": -5.7, "upper_mark_eV": -1.8}}, "states_at_the_fermi_level_per_eV_per_atom": 0.37, "mean_states_per_eV_per_atom_in_ranges_from_the_fermi_level": {"−1.5 to 0 eV": 0.69, "−0.3 to 0 eV": 0.43, "0 to 0.3 eV": 0.36, "0 to 1.5 eV": 0.55}, "shares_at_the_fermi_level_percent": {"Ru 4d": 54, "Th 6d": 16, "Si 3p": 8, "Th 5f": 7, "C 2p": 7, "the rest": 7}, "states_at_the_fermi_level_per_eV_per_atom_of_its_element": {"Th 6d": 0.3, "Th 5f": 0.13, "Ru 4d": 0.5, "Si 3p": 0.14, "C 2p": 0.13}}, "structure": {"cell": {"a": 3.948, "b": 11.183, "c": 7.159}, "sites": [["Th", "4c", 0, 0.4445, 0.25], ["Ru", "8f", 0, 0.1641, 0.056], ["Si", "4c", 0, 0.7258, 0.25], ["C", "4a", 0, 0, 0]], "relaxed_in": "r²SCAN", "starting_structure": "a calculated one from the Alexandria database"}, "ground_state": {"method": "r²SCAN", "program": "our DFT code", "energy_above_hull_meV_per_atom": 0, "magnetic_order": "none"}, "notes_on_the_results": {"notes": ["Part of Th 6d lies far down, among the s bands, which pull its lower mark down to −8.9 eV, and can pull its centre too, which comes out at −3.30 eV, so neither is given as a value.", "Within 1.5 eV of the Fermi level the density of states, per eV and atom and averaged over about 0.1 eV, is highest (1.03) at −0.65 eV. Within 1.5 eV of the Fermi level it is lowest (0.35) at +0.10 eV."]}, "run_times": {"this_property": ["Our DFT code, r²SCAN single point with density of states (10 atoms, 500 k-points, 2,916-point k-mesh for the density of states): 22 s on 16 vCPUs (AMD EPYC)."]}}